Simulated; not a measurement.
{"formula": "C12H10Br2", "space_group": "C2/c", "property": "electric field gradients and quadrupole couplings", "method": {"name": "r²SCAN+rVV10", "program": "dft", "known_error": "In our tests on 74 crystals, 83 quadrupole couplings of various elements lay typically 10% from the measured ones, and within 25% four times in five, though small ones can be far off."}, "notes": ["The gradients are for atoms at rest. Vzz is the tensor's principal value of largest size. A coupling is the size of eQVzz/h, for the isotope's tabulated quadrupole moment Q (Stone, IAEA, INDC(NDS)-0833, 2021). A site's number counts its element's sites in the structure's order.", "Our tests had no ²H. Where water or a CH₃, NH₃ or NH₄ group turns, a measured coupling is an average, and can be far smaller.", "The remaining notes are on the crystal's structure and ground state.", "In a crystal of molecules, the gap in r²SCAN+rVV10 was typically 35 to 45% narrower than by G₀W₀ in our tests."], "caution": "Some of these results are doubtful; see the notes after them.", "values": {"sites": {"C1": {"Vzz_1e21_V_per_m2": 0.83, "asymmetry": 0.45}, "C2": {"Vzz_1e21_V_per_m2": 2.56, "asymmetry": 0.17}, "C3": {"Vzz_1e21_V_per_m2": 3.37, "asymmetry": 0.89}, "C4": {"Vzz_1e21_V_per_m2": 2.77, "asymmetry": 0.35}, "C5": {"Vzz_1e21_V_per_m2": 2.17, "asymmetry": 0.48}, "C6": {"Vzz_1e21_V_per_m2": 2.82, "asymmetry": 0.31}, "H1": {"Vzz_1e21_V_per_m2": 2.74, "asymmetry": 0.02, "isotope": "2H", "quadrupole_coupling_size_MHz": 0.189, "highest_NQR_line_MHz": 0.143}, "H2": {"Vzz_1e21_V_per_m2": 2.78, "asymmetry": 0.03, "isotope": "2H", "quadrupole_coupling_size_MHz": 0.192, "highest_NQR_line_MHz": 0.146}, "H3": {"Vzz_1e21_V_per_m2": 2.79, "asymmetry": 0.04, "isotope": "2H", "quadrupole_coupling_size_MHz": 0.193, "highest_NQR_line_MHz": 0.146}, "H4": {"Vzz_1e21_V_per_m2": 2.83, "asymmetry": 0.07, "isotope": "2H", "quadrupole_coupling_size_MHz": 0.195, "highest_NQR_line_MHz": 0.15}, "H5": {"Vzz_1e21_V_per_m2": 2.86, "asymmetry": 0.06, "isotope": "2H", "quadrupole_coupling_size_MHz": 0.198, "highest_NQR_line_MHz": 0.152}, "Br": {"Vzz_1e21_V_per_m2": 72.3, "asymmetry": 0.13, "Vzz_axis": "towards a neighbouring C", "isotope": "79Br", "quadrupole_coupling_size_MHz": 540, "highest_NQR_line_MHz": 271}}}, "structure": {"cell": {"a": 20.31, "b": 3.919, "c": 12.621, "beta": 95.69}, "sites": [["C", "8f", 0.0648, 0.1491, 0.354], ["C", "8f", 0.1362, 0.1608, 0.3967], ["C", "8f", 0.1585, 0.3021, 0.4935], ["C", "8f", 0.1843, 0.0217, 0.3358], ["C", "8f", 0.2263, 0.3206, 0.5326], ["C", "8f", 0.2495, 0.4713, 0.6306], ["H", "8f", 0.0348, 0.0176, 0.4087], ["H", "8f", 0.0444, 0.4066, 0.3428], ["H", "8f", 0.0594, 0.0185, 0.2774], ["H", "8f", 0.1675, 0.0955, 0.76], ["H", "8f", 0.2146, 0.4159, 0.1797], ["Br", "8f", 0.0943, 0.4837, 0.5789]], "relaxed_in": "r²SCAN+rVV10", "starting_structure": "a measured one from the Crystallography Open Database"}, "ground_state": {"method": "r²SCAN+rVV10", "program": "dft", "energy_above_hull_meV_per_atom": 121, "magnetic_order": "none"}, "notes_on_the_results": {"notes": ["Among the atoms of Br, Vzz lies along 2 different directions.", "By Löwdin's projections, Br's p orbital along the axis of Vzz holds 1.22 electrons, and the two across it 1.94 each on average. These counts move charge from anions to cations, so they compare only between sites with like neighbours, and to about 0.03 electron. In our tests such counts followed large changes of a gradient, but not always those of about 10%.", "Where the asymmetry is near 1, Vzz's sign and axis say little."]}, "run_times": {"this_property": ["r²SCAN+rVV10 single point with electric field gradients (48 atoms, 80 k-points): 16 s on 16 vCPUs (Intel Xeon).", "r²SCAN+rVV10 single point (48 atoms, 80 k-points): 24 s on 16 vCPUs (Intel Xeon).", "Together these used 11 vCPU-minutes."]}}